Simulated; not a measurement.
{"title": "Re dissolved in Os", "series": ["Guests in Os, on the host's site", "Re in elemental metals, on the host's site"], "method": "Plane-wave PAW DFT in our DFT code, in a neutral periodic cell of the ideal crystal, of fixed size, at 0 K, with no zero-point energy or spin–orbit coupling. The learned potential PET-OMat-S 1.0 proposed starting structures, and gives none of the values. r²SCAN relaxed them with quicker settings: a 3×3×2 k-mesh, a smearing of 0.2 eV, coarser grids, larger cores for a host's late metals, and plane waves that fade out around 390 eV. r²SCAN's energies are single points at those structures, on a 6×6×5 mesh (interpolated from a coarser one) with that cutoff at 570 eV and a search for lower electronic and magnetic states, and are extrapolated from a smearing of 0.1 eV to none. PBEsol, RPBE and optB86b-vdW gave single points on the coarse mesh, with spin only where r²SCAN has moments and with those structures stretched to each one's own lattice, and take r²SCAN's correction for the mesh.", "definitions": "A solution energy is that of putting one guest atom in the crystal, and is positive where that costs energy. The guest comes from hexagonal close-packed Re. A removed host atom joins the host. A relaxation volume is by how much the defect would swell the crystal at a fixed shape (which the bulk modulus also assumes), from the cell's pressure. The strain energy is roughly what that swelling would take off the solution energy, and hasn't been taken off. A route's highest saddle includes the making of any vacancy, and so is its activation energy in equilibrium, along its easiest direction. Routes and sites that aren't listed aren't compared, and may be lower.", "known_errors": "These solution energies haven't been checked against measurements. In metals, solutes' activation energies by vacancies were on average 6% off the measured ones, and their differences 74%. That misses our mark for the differences. In tests, a final mesh 1.6 times as dense moved 9 solution energies by 0.03 eV on average (0.9% of their size, and 0.06 eV at most). Cells of twice the size moved 15 solution energies by 0.05 eV on average (1.4% of their size, and 0.19 eV at most). VASP in our DFT code's place moved 9 solution energies by 0.01 eV on average (0.3% of their size, and 0.03 eV at most).", "host": {"name": "Os", "structure": "hexagonal close-packed", "space_group": "P6_3/mmc (194)", "r²SCAN lattice constants, Å": [2.738, 2.738, 4.318], "r²SCAN bulk modulus, GPa": 427, "supercell": "96 sites, at least 10.95 Å from their images"}, "sites": {"on the Os site": {"solution energy, eV": {"r²SCAN": -0.36, "PBEsol": -0.35, "RPBE": -0.33, "optB86b-vdW": -0.35}, "agreement": "r²SCAN, PBEsol, RPBE and optB86b-vdW put it from -0.36 to -0.33 eV, a spread of 8% of r²SCAN's value.", "in r²SCAN": {"guest's nearest atoms' distances, Å": {"Os": [2.67, 2.68, 2.68, 2.68, 2.68, 2.68, 2.74, 2.74, 2.74, 2.74, 2.74, 2.74]}, "guest's Bader charge, e": 0.5, "guest's Bader volume, Å³": 13.1, "guest's moment, μB": 0.0, "relaxation volume, Å³": 0.5, "those distances in the perfect crystal, Å": {"Os": [2.68, 2.68, 2.68, 2.68, 2.68, 2.68, 2.74, 2.74, 2.74, 2.74, 2.74, 2.74]}, "guest's distance from the site, Å": 0.0, "largest move of a host atom, Å": 0.0, "strain energy of the fixed cell, eV": 0.0, "atoms around the guest (x y z from it, Å)": "Os 1.37 -0.79 -2.16; Os 1.37 -0.79 2.16; Os -1.37 -0.79 -2.16; Os 0.00 1.58 -2.16; Os -1.37 -0.79 2.16; Os 0.00 1.58 2.16; Os 1.37 -2.38 0.00; Os 2.74 0.00 0.00; Os -1.37 -2.38 0.00; Os -2.74 0.00 0.00; Os 1.37 2.37 0.00; Os -1.37 2.37 0.00"}}}, "compared": {"each route's highest saddle over the guest on its lowest site, eV": {"by vacancies": {"r²SCAN": 6.53, "PBEsol": 6.78, "RPBE": 6.11, "optB86b-vdW": 6.44}}}, "run_times": ["r²SCAN relaxation of the perfect supercell, in our DFT code (96 atoms): 90 s on 16 vCPUs (AMD EPYC).", "r²SCAN single points at the full cutoff, on the fine mesh with a search for lower electronic states, and on the coarse mesh, in our DFT code (96 atoms): 1,762 s on 16 vCPUs (AMD EPYC).", "single points in PBEsol, RPBE, optB86b-vdW, in our DFT code (96 atoms): 238 s on 8 vCPUs (AMD EPYC).", "relaxations of a reference crystal or molecule in each functional, in our DFT code, 4 runs (2 atoms): 10 to 21 s each on 8 vCPUs (AMD EPYC).", "a search for single sites' forms with the learned potential PET-OMat-S 1.0, which only proposes structures (96 atoms): 37 s on 4 vCPUs (AMD EPYC).", "r²SCAN relaxations of one site, in our DFT code (96 atoms): 464 s on 8 vCPUs (AMD EPYC 9755).", "r²SCAN single points at the full cutoff, on the fine mesh with a search for lower electronic states, and on the coarse mesh, in our DFT code (96 atoms): 61 s on one H100.", "single points in PBEsol, RPBE, optB86b-vdW, in our DFT code (96 atoms): 16 s on one H100."]}